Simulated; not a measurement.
{"formula": "LaNi2Ga2", "space_group": "I4/mmm", "property": "orbital make-up of the electronic states", "method": {"name": "r²SCAN, with Löwdin's projections of the states", "program": "our DFT code", "known_error": "In our tests on 61 crystals, our DFT code and VASP agreed within 0.05 eV on a centre and 1 point on a share nine times in ten, but another choice of orbitals often changes a share by 10 to 60% of itself, and typically moves a centre by 0.1 eV, or by 0.3 for an early metal's d and 0.7 for a metal's p."}, "notes": ["Our DFT code projects the states on free atoms' orbitals, made orthogonal by Löwdin's method, and our own script averages over energy, so counts and shares are approximate.", "A shell's centre is the mean energy of the middle 80% of its filled states, over all its element's atoms, and its marks are the means around their 10% and 90% points. Its count includes its share of the bonds, so a formally empty shell has one too.", "Energies are from the Fermi level, and states are counted down to −12 eV, or −17 for La 5d, Ga 4s and Ga 4p. A shell may have gaps between its marks, so its centre is a mean and needn't be a level. Weight in a distant band can pull a mark far out, and the centre too.", "Densities of states are of both spins, and are converged to about 5%, except beside narrow peaks and in dips. Those at the Fermi level are averaged over about 0.1 eV, so beside a steep edge they take in its tail.", "The rest of the states lies in shells that aren't named, such as most elements' outer s, or in no orbital, as between the atoms. Most metals' empty p shells aren't projected on, so their neighbours' counts and shares take in part of that weight.", "The d shell of La is wide enough to take in part of the neighbours' states, so its weight in the filled states and at the Fermi level can be too high.", "The f shell of La is empty in the free atom, so its count is mixed in from other states, and its weight in the filled states and at the Fermi level depends much on the projection."], "caution": "The crystal's structure or ground state is in some doubt; see the notes after the results.", "values": {"filled_shells": {"La 5d": {"electrons_per_atom": 2.1, "centre_eV": -2.53, "lower_mark_eV": -6.9, "upper_mark_eV": -0.3}, "La 4f": {"electrons_per_atom": 0.2, "centre_eV": -1.75, "lower_mark_eV": -4.4, "upper_mark_eV": -0.2}, "Ni 3d": {"electrons_per_atom": 8.9, "centre_eV": -1.9, "lower_mark_eV": -2.9, "upper_mark_eV": -1.0}, "Ga 4s": {"electrons_per_atom": 1.2, "centre_eV": -6.74, "lower_mark_eV": -8.3, "upper_mark_eV": -3.1}, "Ga 4p": {"electrons_per_atom": 2.3, "centre_eV": -2.64, "lower_mark_eV": -6.0, "upper_mark_eV": -0.5}}, "states_at_the_fermi_level_per_eV_per_atom": 0.88, "mean_states_per_eV_per_atom_in_ranges_from_the_fermi_level": {"−1.5 to 0 eV": 0.91, "−0.3 to 0 eV": 0.79, "0 to 0.3 eV": 0.86, "0 to 1.5 eV": 0.55}, "shares_at_the_fermi_level_percent": {"Ni 3d": 34, "Ga 4p": 30, "La 5d": 24, "Ga 4s": 3, "La 4f": 2, "the rest": 7}, "states_at_the_fermi_level_per_eV_per_atom_of_its_element": {"La 5d": 1.07, "La 4f": 0.095, "Ni 3d": 0.75, "Ga 4s": 0.057, "Ga 4p": 0.65}}, "structure": {"cell": {"a": 4.222, "c": 9.895}, "sites": [["La", "2a", 0, 0, 0], ["Ni", "4d", 0, 0.5, 0.25], ["Ga", "4e", 0, 0, 0.36]], "relaxed_in": "r²SCAN", "starting_structure": "a calculated one from the Open Quantum Materials Database"}, "ground_state": {"method": "r²SCAN", "program": "our DFT code", "energy_above_hull_meV_per_atom": 27, "magnetic_order": "none"}, "notes_on_the_results": {"notes": ["Within 1.5 eV of the Fermi level the density of states, per eV and atom and averaged over about 0.1 eV, is highest (3.00) at the lower end of that range. Within 1.5 eV of the Fermi level it is lowest (0.31) at the upper end of that range.", "The remaining notes are on the crystal's structure and ground state.", "Another structure of this formula, one built by analogy with a form of LaPd₂Ga₂, in space group P4/nmm, lies 17 meV per atom below the crystal."]}, "run_times": {"this_property": ["Our DFT code, r²SCAN single point with density of states (5 atoms, 9×9×9 k-mesh, 17×17×17 k-mesh for the density of states): 48 s on 4 vCPUs (Intel Xeon)."]}}